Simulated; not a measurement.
{"formula": "MnNpO4(OH)2", "space_group": "P-1", "property": "electric field gradients and quadrupole couplings", "method": {"name": "r²SCAN+U (U = 1.7 eV on Mn and 1 eV on Np)", "program": "dft", "known_error": "In our tests on 74 crystals, none a known magnet or with a U, 83 quadrupole couplings lay typically 10% from the measured ones, but small ones can be far off, and in four salts with nearly degenerate d orbitals Fe's Mössbauer splittings were mostly 1.6 to 3 times too large."}, "notes": ["The gradients are for atoms at rest. Vzz is the tensor's principal value of largest size. A coupling is the size of eQVzz/h, for the isotope's tabulated quadrupole moment Q (Stone, IAEA, INDC(NDS)-0833, 2021). A site's number counts its element's sites in the structure's order.", "Spin–orbit coupling is left out, which can move the gradients at and beside Np. In our tests it moved some heavy elements' by next to nothing, and Bi's in Bi₂Se₃ by over half.", "The gradients are those of the magnetic state, whose order, uneven filling of the orbitals or slight distortion can give a site a gradient or an asymmetry that the structure's symmetry forbids. Where it makes a site's atoms differ, the largest is given. An NQR line leaves out the hyperfine field of that order, which would split it.", "Our tests had no ²H. Where water or a CH₃, NH₃ or NH₄ group turns, a measured coupling is an average, and can be far smaller.", "The remaining notes are on the crystal's structure and ground state.", "In our tests on oxides, the gap in r²SCAN with a U missed measured ones by 0.5 eV on average, and was about as often too wide as too narrow.", "With spin–orbit coupling a gap in r²SCAN+U is usually too narrow, so it needn't be nearer the real one than the gap without.", "r²SCAN+U can choose the wrong magnetic order, or give one to a crystal that really has none."], "caution": "Some of these results are doubtful; see the notes after them.", "values": {"sites": {"Mn": {"Vzz_1e21_V_per_m2": 2.17, "asymmetry": 0.53, "Vzz_axis": "at 77° to its shortest bond (to O)", "isotope": "55Mn", "quadrupole_coupling_size_MHz": 17.3, "highest_NQR_line_MHz": 4.95}, "Np": {"Vzz_1e21_V_per_m2": null}, "O1": {"Vzz_1e21_V_per_m2": -11.1, "asymmetry": 0.9, "isotope": "17O", "quadrupole_coupling_size_MHz": 6.87, "highest_NQR_line_MHz": 1.85}, "O2": {"Vzz_1e21_V_per_m2": 5.09, "asymmetry": 0.41, "isotope": "17O", "quadrupole_coupling_size_MHz": 3.15, "highest_NQR_line_MHz": 0.917}, "O3": {"Vzz_1e21_V_per_m2": 6.1, "asymmetry": 0.69, "isotope": "17O", "quadrupole_coupling_size_MHz": 3.78, "highest_NQR_line_MHz": 1.05}, "H": {"Vzz_1e21_V_per_m2": 4.07, "asymmetry": 0.08, "isotope": "2H", "quadrupole_coupling_size_MHz": 0.282, "highest_NQR_line_MHz": 0.217}}}, "structure": {"cell": {"a": 4.944, "b": 5.013, "c": 5.53, "alpha": 64.32, "beta": 65.88, "gamma": 66.29}, "sites": [["Mn", "1a", 0, 0, 0], ["Np", "1h", 0.5, 0.5, 0.5], ["O", "2i", 0.0682, 0.7768, 0.7661], ["O", "2i", 0.2759, 0.5725, 0.2737], ["O", "2i", 0.3602, 0.1293, 0.7583], ["H", "2i", 0.1222, 0.2511, 0.2176]], "relaxed_in": "r²SCAN+U (U = 1.7 eV on Mn and 1 eV on Np)", "starting_structure": "a calculated one from the Alexandria database"}, "ground_state": {"method": "r²SCAN+U", "program": "dft", "energy_above_hull_meV_per_atom": 100, "magnetic_order": "ferromagnetic"}, "notes_on_the_results": {"notes": ["In 10²¹ V/m², Vzz comes out as +87.7 (asymmetry 0.33) at Np. That isn't given as a value, since the f shell may be partly filled, and this calculation can't be relied on for which of its orbitals are filled.", "By Löwdin's projections, Mn's d orbitals hold 4.98 electrons, and dxy + dx²−y² − (dxz + dyz)/2 − dz² is −0.32, with z along the axis of Vzz. These counts move charge from anions to cations, so they compare only between sites with like neighbours, and to about 0.03 electron. A positive imbalance makes Vzz more positive, but uneven p orbitals, which aren't counted, often outweigh it.", "Where the asymmetry is near 1, Vzz's sign and axis say little.", "The remaining notes are on the crystal's structure and ground state.", "The electrons with a U may settle in several states, and this is the lowest that a search found in this cell."]}, "run_times": {"this_property": ["r²SCAN+U single point with electric field gradients (10 atoms, 384 k-points, spin-polarised): 42 s on 16 vCPUs (Intel Xeon).", "r²SCAN+U single point (10 atoms, 384 k-points, spin-polarised): 50 s on 16 vCPUs (Intel Xeon).", "Together these used 25 vCPU-minutes."]}}